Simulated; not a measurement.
{"series": "Co(CH2CHCH)* → Co* + CH2CHCH*, on the clean faces of conductors", "what_changes": "the face", "about": "These values are gathered from the members' own records, and the series may have further members that aren't given here. A pair of members is compared in the methods that have both. The methods disagree on it if two put it in opposite orders, each by more than any stated margin, and it's otherwise too close to tell if one is within that margin. Signs are counted likewise. A percentage is null where the mean size is within the margin. Agreement between methods doesn't show that they're right.", "quantities": [{"quantity": "the reaction's energy, in eV", "methods_and_checks": ["Plane-wave PAW DFT. rev-vdW-DF2 made the structures and vibrations, from starts that learned potentials proposed, and r²SCAN+rVV10, optB88-vdW and RPBE are single points on those structures. optB88-vdW is close kin to rev-vdW-DF2, so their agreement shows little, and RPBE has no dispersion, so it binds large fragments too weakly. A star marks what is adsorbed. Each fragment is alone in its cell on a clean face, where a film that grows is crowded and rough. Energies are electronic, with no zero-point energy unless they say so. Against 9 binding energies of H, O and small molecules on Ru, Rh and Ir, derived from measurements, the mean absolute error was 0.33 eV (29% of the mean size) in rev-vdW-DF2, 0.49 (43%) in r²SCAN+rVV10, 0.33 (29%) in optB88-vdW and 0.29 (25%) in RPBE. In rev-vdW-DF2, all of them were too strong. RPBE's error is mostly that of NH₃ and two alkanes, which it binds too weakly or not at all. In rev-vdW-DF2, 7 differences between them of over 0.2 eV (0.61 on average) were 25% off, and 100% had the right sign. So rev-vdW-DF2 missed our pass mark (0.2 eV and 25%, with differences under 50% off and 85% right in sign). Trends between faces are barely tested. No measured case had a halogen, a precursor or a large ligand, or was on Mo or a compound. In all 26 whole reactions that were checked against tabulated enthalpies (of metal halides, carbonyls and RuO₄), all four methods put the way from the gaseous precursor to the film too far uphill, by a mean 1.6 to 1.9 eV a molecule (47% to 57% of the mean size). Their spread doesn't show this error, and how it's shared among the steps is unknown."], "members": [{"member": "Co(0001)", "rev-vdW-DF2": -0.06, "r²SCAN+rVV10": -0.07, "optB88-vdW": -0.07, "RPBE": -0.11}, {"member": "CoAl(110)", "note": "Co(CH2CHCH)* has a moment, but r²SCAN+rVV10 would make the whole slab a magnet. So that method ran without spin, and its energy includes rev-vdW-DF2's change with spin, of -0.24 eV. Co* has a moment, but r²SCAN+rVV10 would make the whole slab a magnet. So that method ran without spin, and its energy includes rev-vdW-DF2's change with spin, of -0.68 eV. Co* has a moment in RPBE that differs from rev-vdW-DF2's by over 2 μB, so that energy may include the slab's own magnetism. Co* had the program's warning on its electronic state: unconfirmed state.", "rev-vdW-DF2": -0.11, "optB88-vdW": -0.07, "RPBE": -0.12}, {"member": "CoSi(100)", "note": "Co* has a moment, but r²SCAN+rVV10 would make the whole slab a magnet. So that method ran without spin, and its energy includes rev-vdW-DF2's change with spin, of -0.08 eV.", "rev-vdW-DF2": 0.58, "r²SCAN+rVV10": 0.68, "optB88-vdW": 0.57, "RPBE": 0.54}, {"member": "CoSi₂(110)", "rev-vdW-DF2": -0.74, "r²SCAN+rVV10": -0.85, "optB88-vdW": -0.72, "RPBE": -0.82}, {"member": "CoSi₂(111)", "rev-vdW-DF2": 0.04, "r²SCAN+rVV10": -0.27, "optB88-vdW": 0.06, "RPBE": 0.12}]}, {"quantity": "the barrier, as the rise from the reactants to the highest of them, the top and the products, in eV", "methods_and_checks": ["Plane-wave PAW DFT. rev-vdW-DF2 made the structures and vibrations, from starts that learned potentials proposed, and r²SCAN+rVV10, optB88-vdW and RPBE are single points on those structures. optB88-vdW is close kin to rev-vdW-DF2, so their agreement shows little, and RPBE has no dispersion, so it binds large fragments too weakly. A star marks what is adsorbed. Each fragment is alone in its cell on a clean face, where a film that grows is crowded and rough. Energies are electronic, with no zero-point energy unless they say so. Against 15 barriers of small molecules on Ru, Rh, Ir and NiAl, derived from measurements (three are those of functionals that match molecular beams, one of them RPBE), the mean absolute error was 0.41 eV (46% of the mean size) in rev-vdW-DF2, 0.50 (55%) in r²SCAN+rVV10, 0.35 (39%) in optB88-vdW and 0.16 (18%) in RPBE. On average rev-vdW-DF2 put the 7 from the gas 0.56 eV (77%) too low, the 5 splittings on the surface 0.29 eV (31%) too low and the 3 recombinations 0.28 eV (22%) too high. In rev-vdW-DF2, 29 differences between them of over 0.2 eV (0.87 on average) were 58% off, and 86% had the right sign. So rev-vdW-DF2 missed our pass mark (0.2 eV and 25%, with differences under 50% off and 85% right in sign). RPBE met it. Trends between faces are barely tested. No measured case had a halogen, a precursor or a large ligand, or was on Mo or a silicide. In all 26 whole reactions that were checked against tabulated enthalpies (of metal halides, carbonyls and RuO₄), all four methods put the way from the gaseous precursor to the film too far uphill, by a mean 1.6 to 1.9 eV a molecule (47% to 57% of the mean size). Their spread doesn't show this error, and how it's shared among the steps is unknown."], "members": [{"member": "Co(0001)", "note": "On a rigid slab the saddle has no imaginary mode, so its lowest one is left out of the rates.", "rev-vdW-DF2": 0.08, "r²SCAN+rVV10": 0.25, "optB88-vdW": 0.07, "RPBE": 0.1}, {"member": "CoAl(110)", "note": "Co(CH2CHCH)* has a moment, but r²SCAN+rVV10 would make the whole slab a magnet. So that method ran without spin, and its energy includes rev-vdW-DF2's change with spin, of -0.24 eV. Co* has a moment, but r²SCAN+rVV10 would make the whole slab a magnet. So that method ran without spin, and its energy includes rev-vdW-DF2's change with spin, of -0.68 eV. Co* has a moment in RPBE that differs from rev-vdW-DF2's by over 2 μB, so that energy may include the slab's own magnetism. Co* had the program's warning on its electronic state: unconfirmed state. The top has a moment, but r²SCAN+rVV10 would make the whole slab a magnet. So that method ran without spin, and its energy includes rev-vdW-DF2's change with spin, of -0.56 eV. The top had the program's warning on its electronic state: unconfirmed state. ", "rev-vdW-DF2": 0.32, "optB88-vdW": 0.33, "RPBE": 0.33}, {"member": "CoSi(100)", "note": "Co* has a moment, but r²SCAN+rVV10 would make the whole slab a magnet. So that method ran without spin, and its energy includes rev-vdW-DF2's change with spin, of -0.08 eV. The top has a moment, but r²SCAN+rVV10 would make the whole slab a magnet. So that method ran without spin, and its energy includes rev-vdW-DF2's change with spin, of -0.14 eV. ", "rev-vdW-DF2": 1.41, "r²SCAN+rVV10": 1.61, "optB88-vdW": 1.4, "RPBE": 1.4}, {"member": "CoSi₂(110)", "note": "On the lowest proposed path DFT found no saddle, and its start relaxed straight to the products. ", "r²SCAN+rVV10": 0.42, "optB88-vdW": 0.38, "RPBE": 0.26}, {"member": "CoSi₂(111)", "rev-vdW-DF2": 0.71, "r²SCAN+rVV10": 0.56, "optB88-vdW": 0.65, "RPBE": 0.63}]}]}